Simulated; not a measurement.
{"formula": "Sm3Ir", "space_group": "Pnma", "property": "phonon-limited electrical resistivity", "method": {"name": "An attempt at harmonic phonons and their coupling to each spin's electrons by linear response in PBEsol, without spin–orbit coupling", "program": "our DFT code", "known_error": "It leaves out magnons and disorder of the spins, and in our tests it gave 0.24 to 0.79 times the measured resistivities of seven magnets that are ordered at 300 K, and Fe's current a polarisation of 21%, against 77% measured in a film (arXiv:2412.20531), but no crystal in those tests has 4f moments."}, "notes": ["It's in PBEsol since we don't run r²SCAN's linear response on magnets.", "The remaining notes are on the crystal's structure and ground state.", "Sm is calculated as trivalent, with its 4f electrons held in the core, so their moment and levels are left out. Its PAW file is pslibrary's, regenerated with an added f projector that was set by agreement with VASP.", "The ground state's values with spin–orbit coupling are our DFT code's without it, plus the changes that VASP finds in r²SCAN, since our DFT code can't add it with our PAW files that hold 4f electrons in the core."], "caution": "The crystal's structure or ground state is in some doubt; see the notes after the results.", "values": {"resistivity_300K_microohm_cm": null}, "structure": {"cell": {"a": 7.28, "b": 9.674, "c": 6.478}, "sites": [["Sm", "4c", 0.0377, 0.25, 0.1402], ["Sm", "8d", 0.1724, 0.0655, 0.6755], ["Ir", "4c", 0.3815, 0.25, 0.9454]], "relaxed_in": "r²SCAN", "starting_structure": "a calculated one from the Materials Project"}, "ground_state": {"method": "r²SCAN", "program": "our DFT code", "energy_above_hull_meV_per_atom": 0, "magnetic_order_without_4f_moments": "ferromagnetic", "kind_of_order_is_decided_in_this_method": false}, "notes_on_the_results": {"notes": ["No value is given. PBEsol loses its moments, so the response would be of another state than the ground state's. Either state may be the real one.", "The remaining notes are on the crystal's structure and ground state.", "DFT often gives a metal weak moments, outside its 4f shells, that the real one lacks, so this one's may not be real. In the real crystal, ordered 4f spins can induce such weak moments, and set their order."]}, "run_times": {"this_property": ["Our DFT code, PBEsol single point, 2 runs (16 atoms): 43 s (200 k-points) and 45 s (24 k-points, spin-polarised) on 4 vCPUs (Intel Xeon).", "Our DFT code, PBEsol single point (16 atoms, 200 k-points, spin-polarised): 41 s on 16 vCPUs (Intel Xeon).", "Our DFT code, PBEsol relaxation (16 atoms, 90 k-points, 8 steps): 76 s on 16 vCPUs (Intel Xeon).", "Together these used 37 vCPU-minutes."]}}